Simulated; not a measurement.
{"formula": "VMnGa2", "space_group": "P4/mmm", "property": "electric field gradients and quadrupole couplings", "method": {"name": "r²SCAN", "program": "dft", "known_error": "In our tests on 74 crystals, none a known magnet or with a U, 83 quadrupole couplings lay typically 10% from the measured ones, but small ones can be far off, and in four salts with nearly degenerate d orbitals Fe's Mössbauer splittings were mostly 1.6 to 3 times too large."}, "notes": ["The gradients are for atoms at rest. Vzz is the tensor's principal value of largest size. A coupling is the size of eQVzz/h, for the isotope's tabulated quadrupole moment Q (Stone, IAEA, INDC(NDS)-0833, 2021).", "The gradients are those of the magnetic state, whose order, uneven filling of the orbitals or slight distortion can give a site a gradient or an asymmetry that the structure's symmetry forbids. Where it makes a site's atoms differ, the largest is given. An NQR line leaves out the hyperfine field of that order, which would split it.", "The remaining notes are on the crystal's structure and ground state.", "r²SCAN can give a metal moments that are too large, or that the real one lacks, and can choose the wrong order."], "caution": "Some of these results are doubtful; see the notes after them.", "structure": {"cell": {"a": 2.678, "c": 7.718}, "sites": [["V", "1a", 0, 0, 0], ["Mn", "1b", 0, 0, 0.5], ["Ga", "2h", 0.5, 0.5, 0.2511]], "relaxed_in": "r²SCAN", "starting_structure": "a calculated one from the Alexandria database"}, "values": {"sites": {"V": {"Vzz_1e21_V_per_m2": 2.74, "asymmetry": 0.0, "isotope": "51V", "quadrupole_coupling_size_MHz": 3.44, "highest_NQR_line_MHz": 0.738}, "Mn": {"Vzz_1e21_V_per_m2": 5.82, "asymmetry": 0.0, "isotope": "55Mn", "quadrupole_coupling_size_MHz": 46.5, "highest_NQR_line_MHz": 13.9}, "Ga": {"Vzz_1e21_V_per_m2": -6.15, "asymmetry": 0.0, "Vzz_axis": "along c", "isotope": "69Ga", "quadrupole_coupling_size_MHz": 25.4, "highest_NQR_line_MHz": 12.7}}}, "ground_state": {"method": "r²SCAN", "program": "dft", "energy_above_hull_meV_per_atom": 54, "magnetic_order": "antiferromagnetic"}, "notes_on_the_results": {"notes": ["By Löwdin's projections, Ga's p orbital along the axis of Vzz holds 1.01 electrons, and the two across it 0.78 each on average. These counts move charge from anions to cations, so they compare only between sites with like neighbours, and to about 0.03 electron. In our tests such counts followed large changes of a gradient, but not always those of about 10%.", "At V and Mn, a coarser mesh of k-points may change the gradient by up to a quarter, or by 0.04 × 10²¹ V/m² where it is small."]}, "run_times": {"this_property": ["r²SCAN single point with electric field gradients, 2 runs (8 atoms, spin-polarised): 27 s (3,600 k-points) and 32 s (1,734 k-points) on 16 vCPUs (Intel Xeon).", "r²SCAN single point (8 atoms, 1,944 k-points, spin-polarised): 32 s on 16 vCPUs (Intel Xeon).", "Together these used 24 vCPU-minutes."]}}